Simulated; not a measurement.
{"formula": "Mo2Se3S", "space_group": "P3m1", "property": "shifts of the vibrations at Γ with pressure", "method": {"name": "harmonic modes at Γ, from force constants by displacements in r²SCAN+rVV10, in cells with 2% less and more volume, with the shape and atoms relaxed", "program": "The DFT code, with our own scripts for the modes and their slopes", "known_error": "In our tests on 14 insulators without moments, half of 62 measured slopes, all under 10 cm⁻¹ per GPa, were met within 0.4, and nine in ten within 1.1."}, "notes": ["A Grüneisen parameter is −d ln ν/d ln V, and a slope is that times the frequency over the bulk modulus, both at zero pressure and 0 K.", "Under 50 cm⁻¹ neither a Grüneisen parameter nor a slope counts as a value, since a small error in the forces can change them much.", "In our tests, two codes' Grüneisen parameters differed by up to 0.15 for lines above 170 cm⁻¹, and mostly by up to 0.4 for those from 90 to 150, and none under 90 was compared. For a line near 90 cm⁻¹ that pressure softens fast, they were −5.9 and −4.4.", "Polar modes are taken at their transverse frequencies."], "caution": "The crystal's structure or ground state is in some doubt; see the notes after the results.", "structure": {"cell": {"a": 3.271, "c": 12.923}, "sites": [["Mo", "1a", 0, 0, 0], ["Mo", "1b", "1/3", "2/3", 0.4902], ["Se", "1a", 0, 0, 0.361], ["Se", "1a", 0, 0, 0.6193], ["Se", "1b", "1/3", "2/3", 0.8699], ["S", "1b", "1/3", "2/3", 0.117]], "relaxed_in": "r²SCAN+rVV10", "starting_structure": "a calculated one from the Open Quantum Materials Database"}, "values": {"highest_mode_slope_cm-1_per_GPa": 2.9, "highest_mode_gruneisen_parameter": 0.26, "least_gruneisen_parameter_of_modes_from_50_cm-1": 0.2, "modes": [{"frequency_cm-1": 26, "symmetry": "E", "allowed_in": "Raman and infrared", "gruneisen_parameter": null, "slope_cm-1_per_GPa": null, "kinetic_energy_and_motion": "Se 49%, Mo 42%"}, {"frequency_cm-1": 46, "symmetry": "A1", "allowed_in": "Raman and infrared", "gruneisen_parameter": null, "slope_cm-1_per_GPa": null, "kinetic_energy_and_motion": "Se 49%, Mo 43%"}, {"frequency_cm-1": 170, "symmetry": "E", "allowed_in": "Raman and infrared", "gruneisen_parameter": 0.26, "slope_cm-1_per_GPa": 1.1, "kinetic_energy_and_motion": "Se 100%"}, {"frequency_cm-1": 206, "symmetry": "E", "allowed_in": "Raman and infrared", "gruneisen_parameter": 0.28, "slope_cm-1_per_GPa": 1.4, "kinetic_energy_and_motion": "Se 57%, S 28%, Mo 15%"}, {"frequency_cm-1": 246, "symmetry": "A1", "allowed_in": "Raman and infrared", "gruneisen_parameter": 0.3, "slope_cm-1_per_GPa": 1.9, "kinetic_energy_and_motion": "Se 100%; stretches Mo–Se"}, {"frequency_cm-1": 290, "symmetry": "E", "allowed_in": "Raman and infrared", "gruneisen_parameter": 0.21, "slope_cm-1_per_GPa": 1.6, "kinetic_energy_and_motion": "Mo 62%, Se 38%; stretches Mo–Se"}, {"frequency_cm-1": 294, "symmetry": "A1", "allowed_in": "Raman and infrared", "gruneisen_parameter": 0.28, "slope_cm-1_per_GPa": 2.1, "kinetic_energy_and_motion": "Se 61%, Mo 21%, S 18%; stretches Mo–Se"}, {"frequency_cm-1": 347, "symmetry": "E", "allowed_in": "Raman and infrared", "gruneisen_parameter": 0.28, "slope_cm-1_per_GPa": 2.4, "kinetic_energy_and_motion": "S 57%, Mo 39%; stretches Mo–S"}, {"frequency_cm-1": 357, "symmetry": "A1", "allowed_in": "Raman and infrared", "gruneisen_parameter": 0.2, "slope_cm-1_per_GPa": 1.8, "kinetic_energy_and_motion": "Mo 62%, Se 38%; stretches Mo–Se"}, {"frequency_cm-1": 437, "symmetry": "A1", "allowed_in": "Raman and infrared", "gruneisen_parameter": 0.26, "slope_cm-1_per_GPa": 2.9, "kinetic_energy_and_motion": "S 66%, Mo 32%; stretches Mo–S"}], "bulk_modulus_GPa": 39, "percent_change_of_axes_for_1_percent_of_volume": {"a": 0.13, "c": 0.75}}, "ground_state": {"method": "r²SCAN+rVV10", "program": "dft", "energy_above_hull_meV_per_atom": 7, "magnetic_order": "none"}, "notes_on_the_results": {"notes": ["A separate calculation of its harmonic spectrum, by frozen waves, found no imaginary mode at its own wavevectors.", "The remaining notes are on the crystal's structure and ground state.", "At its size, the gap in r²SCAN+rVV10 is typically 20 to 40% too narrow, by our tests, and can be under half the real one."]}, "run_times": {"this_property": ["r²SCAN+rVV10 relaxation in a fixed cell, 7 runs (6 atoms, 432 k-points): from 7 s (1 step) to 16 s (4 steps) on 16 vCPUs (AMD EPYC), summing to 74 s.", "r²SCAN+rVV10 finite-difference Γ-point phonons with their ground state, 4 runs (6 atoms): from 46 s (225 k-points) to 2.6 min (900 k-points) on 16 vCPUs (AMD EPYC), summing to 7.1 min.", "Together these used 2.2 vCPU-hours."]}}